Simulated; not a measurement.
{"defect": "one of the stack's own Si–Si bonds", "passivant": "H and OH", "place": "0.1 Å into the amorphous Si₄O₅N₂ from interface 2, Si(001) under Si₄O₅N₂", "stack": "Si₄O₅N₂ on Si(001)", "series": ["the passivants of one bond (at Si6–Si156, one of the stack's own Si–Si bonds) in a stack of Si₄O₅N₂ on Si(001), by the passivant"], "model": "The clean cell has 236 atoms and is 11.5 × 11.5 Å in the plane. It repeats 18 Å of Si and 11 Å of amorphous Si₄O₅N₂, with no vacuum. In the plane the Si has r²SCAN's lattice constant (a = 5.444 Å). The film is one small, fully bonded network of about 2.4 g/cm³, which stands in for the glass. The channel's atoms with one, two and three bonds to O or N number 4, 4 and 1 at interface 1, and 4, 5 and 3 at interface 2. The cell is one of 48 networks that were annealed by switching bonds under a model of springs, with six H atoms on chosen sorts of site. The learned potential PET-MAD relaxed the lowest, and r²SCAN chose among eight for a low energy, a clean gap, a small field in the channel and a usual density. The cell was aged until 47 anneals and pushes with PET-MAD proposed nothing that r²SCAN put 0.01 eV lower. r²SCAN then relaxed its atoms and its period. A real interface has many local structures, and this is only one.", "method": "Plane-wave PAW DFT in our DFT code, with waves that fade out about a cutoff of 510 eV and end at 561, the one k-point (¼, ¼, ¼) and 0.01 eV of Gaussian smearing. The meta-GGA r²SCAN and the screened hybrid HSE06 each relaxed all the atoms, at a fixed lattice. The learned potential PET-MAD, which knows no charge, relaxed 44 starts of the bare defect and 62 with the passivant, and proposed their forms. Rough neutral single points, and then the relaxed states' orbitals, suggested which charges could be stable with the Fermi level between about -1.6 and 2.7 eV on HSE06's scale below. No charge past ±4 was tried, nor past ±2 in a cell that differs from the clean one only by an O atom or an added H. r²SCAN relaxed the likeliest forms, and any that were built by rule, with the charge +2, +1, 0, −1 or −2 when bare and +2, +1 or 0 with the passivant. In each charge that the bare defect or the passivated one held, it also relaxed any new form among the lowest two that another learned potential found from those forms and 32 or more distortions. For the bare and the passivated defect that search had two rounds, whose starts and forms are counted together, repeats included. The second had more and other distortions, and handed up to twice as many forms to r²SCAN. HSE06 relaxed the lowest of them, and further starts. Each charge's lowest state was then solved again with a free spin and a search for lower electronic states. A charge counts only if it stays at the defect, and its periodic images are removed by this study's own solution of Komsa and Pasquarello's model for layered dielectrics. The single points are only of the charges that HSE06 holds. So small a cell can't show a shallow level. A layer's band edges are calculated apart, in the same functional on a k-mesh, and lined up by the potential at its inner atoms. They are the bulk material's, and lack a thin layer's confinement, though a monolayer's are those of the lone sheet. A crystal's have r²SCAN's shift from spin–orbit coupling, which nothing else has, and a glass's lie in the tails of its bands. No energy has vibrations or temperature.", "known_errors": "Against 10 measured activation energies of H₂'s reaction with dangling bonds and of the H's loss, with zero-point terms, HSE06 was 0.35 eV off on average (16% of their size). That missed our marks, but beat predicting no change between like cases. The others' mean misses were: HISS 0.36 eV (17%), r²SCAN 0.39 eV (18%). At the Si and Ge of a channel, its barriers counted from H₂ in the gas were on average 0.33 eV too low (21%), and its energies to free an H atom 0.48 eV too high (18%). Some of the measured barriers count from H₂ dissolved in the oxide, which could move that first error by 0.1 eV (6%) either way. Those are all in Si, SiGe, SiC or SiO₂, and no other material's, passivant's or step's energy was checked. r²SCAN's anharmonic X–H stretches were on average 2.6% from 12 measured ones, some of them on free surfaces. That failed our check, as it did no better between like cases than predicting no change. Against 10 measured levels of dangling bonds at Si and SiC under SiO₂, HSE06 was 0.58 eV off on average (28% of the gap). That failed our check, as it did no better between like cases than predicting no change. On Si its +1/0 levels were on average 0.31 eV too low (28%), and its 0/−1 levels 0.13 eV too high (12%). On SiC those of a C adatom over a second-layer C, which may not be the measured centre, were 2.01 eV too high (62%). Against 46 measured levels of main-group defects in bulk crystals, placed in the middle of such stacks' channels, HSE06 gave a value for 43, and was 0.13 eV off on average (7% of the gap). That missed our marks, but beat predicting no change between like cases. Against 24 measured levels of transition metals placed likewise, HSE06 was 0.18 eV off on average (13% of the gap). That passed our check. Against 9 measured levels in insulators, which are less surely assigned, HSE06 gave a value for 7, and was 0.54 eV off on average (8% of the insulator's calculated gap), mostly too low. That missed our marks, but beat predicting no change between like cases. Against 36 measured valence offsets at insulators, HSE06 was 0.73 eV off on average (36% of their size), mostly too low. That missed our marks, but beat predicting no change between like cases. HSE06's isotropic hyperfine couplings were a median of 22% from 9 measured ones. That missed our marks, but beat predicting no change between like cases. A 4×4 k-mesh moved r²SCAN's formation energies of seven defects by up to 0.03 eV (about 1%) in a stack on Si that is 12 Å wide, and a Si vacancy's by 0.18 eV (about 5%) in one of 11 Å. The search for forms had one round unless the method says two, and it can miss a lower one, above all in a glass. After one round, a harder search put some charge over 0.1 eV lower in r²SCAN in 18 of 70 random defects, by 0.55 eV on average (19% of those formation energies) and up to 1.3. After two, a third round did so in 8 of 50 others, by 0.47 eV on average (23% of those formation energies) and up to 1.0. A state with fewer than two unpaired electrons had our DFT code's light search for lower electronic states, and its standard one lowered none of 180 such states. In 139 defects, VASP's r²SCAN levels on the same structures differed by 0.02 eV on average (0.8% of the first layer's HSE06 gap). In 73 cases drawn at random, a wider search from another seed found a passivated form over 0.1 eV lower in r²SCAN for 21, by up to 3.44 eV (74% of its binding energy). In 69 cases, VASP's r²SCAN binding energy on the same structures differed by 0.03 eV on average (0.5%).", "notes": ["In each charge the search preferred forms in which each group stays whole. One with other bonds can be lower.", "Bare: In r²SCAN charge 0 lies 0.10 eV lower, by its relaxation alone, once the clean stack itself has rebonded, which isn't counted here.", "Bare: None of the other charges that were tried gave HSE06 a deep level in that range. This cell can't show a shallow level.", "Bare: The defect may have further levels in its own layer's wider gap, since a charge whose orbital lies in the bands of Si can't be kept on it here.", "With the passivant: The defect may have further levels in its own layer's wider gap, since a charge whose orbital lies in the bands of Si can't be kept on it here.", "With the passivant: In charge +2 it lies 1.3 Å into the amorphous Si₄O₅N₂ from interface 2, Si(001) under Si₄O₅N₂.", "With the passivant: In charge +1 it lies 1.4 Å into the amorphous Si₄O₅N₂ from interface 2, Si(001) under Si₄O₅N₂.", "With the passivant: In charge 0 it lies 1.5 Å into the amorphous Si₄O₅N₂ from interface 2, Si(001) under Si₄O₅N₂.", "With the passivant: At a level outside the gap of Si, one of the two charges would in time give its carrier to those bands. It stays at the defect here, since this thin cell's gap is wider or its own atoms hold it."], "conventions": "Edges, levels and orbitals count from each functional's own valence edge of Si, where that layer comes nearest to the bare defect. A built-in field makes that edge vary with depth, which moves any energy that changes the charge. A binding energy is what it takes to remove the passivant, and a reaction energy is negative where passivation gives energy off. An energy at an edge or at mid-gap has the Fermi level there in Si, and each defect in its lowest held charge. Atoms keep their numbers in the clean stack, added ones follow those, and z runs across the layers. Each near atom is at its periodic image nearest the defect, so a bond may cross the cell's edge. An IAO charge is an atom's charge in our DFT code's intrinsic atomic orbitals.", "band_edges_eV": {"HSE06": {"Si": {"valence": 0.0, "conduction": 1.13}, "amorphous Si₄O₅N₂": {"valence": -2.21, "conduction": 3.79}}, "HISS": {"Si": {"valence": 0.0, "conduction": 1.41}, "amorphous Si₄O₅N₂": {"valence": -2.55, "conduction": 4.31}}, "TASK": {"Si": {"valence": 0.0, "conduction": 1.0}, "amorphous Si₄O₅N₂": {"valence": -2.14, "conduction": 4.48}}, "r²SCAN": {"Si": {"valence": 0.0, "conduction": 0.76}, "amorphous Si₄O₅N₂": {"valence": -1.81, "conduction": 3.23}}, "G₀W₀ from HSE06, in the bulk crystal, on HSE06's scale, with no like correction to the defect's levels": {"known_error": "G₀W₀'s edges aren't shown to be better than the hybrids'. It has no vertex terms or vibrations, its gap of Si is 1.41 eV, or 26% over the 1.12 measured at room temperature, and a start from r²SCAN made seven crystals' gaps 6 to 15% narrower.", "Si": {"valence": -0.55, "conduction": 0.86}}}, "binding_energy_eV": {"against a free H atom and a free OH radical": {"with both in charge 0": {"HSE06": 5.38, "HISS": 5.52, "r²SCAN": 5.69}, "at the valence edge": {"HSE06": 5.38, "HISS": 5.52, "r²SCAN": 5.69}, "at mid-gap": {"HSE06": 5.38, "HISS": 5.52, "r²SCAN": 5.69}, "at the conduction edge": {"HSE06": 5.38, "HISS": 5.52, "r²SCAN": 5.69}}}, "reaction_energy_at_mid-gap_eV": {"exchanging atoms with H₂ molecules and O₂ molecules": {"HSE06": -2.73, "HISS": -3.03, "r²SCAN": -2.9}, "from H₂O": {"HSE06": -0.11, "HISS": -0.27, "r²SCAN": -0.42}}, "effect on the gap of Si": {"bare, it is neutral across the gap; with the passivant, it is neutral across the gap": ["HSE06", "HISS", "TASK", "r²SCAN"]}, "lowest_held_charges_as_the_Fermi_level_rises_through_that_gap": {"bare": {"HSE06": ["0"], "HISS": ["0"], "TASK": ["0"], "r²SCAN": ["0"]}, "passivated": {"HSE06": ["0"], "HISS": ["0"], "TASK": ["0"], "r²SCAN": ["0"]}}, "charge_transition_levels_eV": {"bare": "No deep level was found.", "passivated": {"+2/+1, which are never the lowest together in HSE06": {"HSE06": 0.09, "HISS": 0.16, "TASK": -0.14, "r²SCAN": -0.14}, "+2/0": {"HSE06": -0.34, "HISS": -0.27, "TASK": -0.83, "r²SCAN": -0.62}, "+1/0, which are never the lowest together in HSE06": {"HSE06": -0.76, "HISS": -0.69, "TASK": -1.52, "r²SCAN": -1.1}}}, "agreement_of_the_functionals": {"spread_of_the_binding_energy_at_mid-gap": "0.31 eV, or 6% of HSE06's binding energy", "all_give_the_reaction_with_the_elements_one_sign": true}, "bare_at_mid-gap_in_HSE06": [{"charge": "0", "net_spin_moment_mu_B": 0, "atoms": [{"atom": "Si6", "bonds_angstrom": {"N142": 1.762, "Si156": 2.267, "Si15": 2.268, "Si14": 2.316}, "bond_angles_degrees": [95.4, 106.4, 109.7, 111.0, 111.0, 122.0], "iao_charge": 0.31, "iao_charge_in_the_clean_stack": 0.31}, {"atom": "Si156", "bonds_angstrom": {"O193": 1.614, "O220": 1.633, "N130": 1.757, "Si6": 2.267}, "bond_angles_degrees": [98.6, 104.7, 107.6, 110.8, 117.3, 118.1], "iao_charge": 1.38, "iao_charge_in_the_clean_stack": 1.38}], "distances_across_the_defect_angstrom": {"Si6–Si156": 2.27}, "largest_move_of_a_host_atom_angstrom": {"within 5 Å": 0.01, "beyond": 0.01}, "included_correction_for_periodic_images_eV": 0.0}], "passivated_in_HSE06": [{"charge": "+2", "net_spin_moment_mu_B": 0, "atoms": [{"atom": "H237", "bonds_angstrom": {"O121": 1.033}, "iao_charge": 0.39}, {"atom": "O238", "bonds_angstrom": {"H239": 0.981, "Si156": 1.589}, "bond_angles_degrees": [115.0], "iao_charge": -0.85}, {"atom": "H239", "bonds_angstrom": {"O238": 0.981}, "iao_charge": 0.38}, {"atom": "Si6", "bonds_angstrom": {"N142": 1.724, "Si15": 2.229, "Si14": 2.308}, "bond_angles_degrees": [112.5, 118.6, 126.5], "iao_charge": 0.73, "iao_charge_in_the_clean_stack": 0.31}, {"atom": "Si156", "bonds_angstrom": {"O238": 1.589, "O220": 1.607, "O193": 1.658, "N130": 1.768}, "bond_angles_degrees": [104.1, 108.8, 110.4, 110.6, 111.4, 111.4], "iao_charge": 1.7, "iao_charge_in_the_clean_stack": 1.38}], "distances_across_the_defect_angstrom": {"Si6–Si156": 3.4}, "new_bonds_angstrom": {"O121–H237": 1.03, "Si156–O238": 1.59, "O238–H239": 0.98}, "broken_bonds_angstrom": {"Si6–Si156": 3.4}, "largest_move_of_a_host_atom_angstrom": {"within 5 Å": 0.8, "beyond": 0.13}, "localised_orbitals": [{"eV": 0.19, "spin": "both", "filling": 0.0, "share_on_the_near_atoms": 0.59, "largest_shares": {"Si6": 0.34, "Si25": 0.06, "Si32": 0.06, "Si15": 0.05}}], "included_correction_for_periodic_images_eV": 0.28}, {"charge": "+1", "net_spin_moment_mu_B": 1, "atoms": [{"atom": "H237", "bonds_angstrom": {"O121": 1.015}, "iao_charge": 0.39}, {"atom": "O238", "bonds_angstrom": {"H239": 0.977, "Si156": 1.598}, "bond_angles_degrees": [114.8], "iao_charge": -0.86}, {"atom": "H239", "bonds_angstrom": {"O238": 0.977}, "iao_charge": 0.38}, {"atom": "Si6", "bonds_angstrom": {"N142": 1.758, "Si15": 2.253, "Si14": 2.282}, "bond_angles_degrees": [110.8, 112.7, 122.9], "iao_charge": 0.42, "iao_charge_in_the_clean_stack": 0.31}, {"atom": "Si156", "bonds_angstrom": {"O238": 1.598, "O220": 1.61, "O193": 1.647, "N130": 1.776}, "bond_angles_degrees": [106.0, 106.6, 108.6, 109.0, 112.1, 114.2], "iao_charge": 1.69, "iao_charge_in_the_clean_stack": 1.38}], "distances_across_the_defect_angstrom": {"Si6–Si156": 3.17}, "new_bonds_angstrom": {"O121–H237": 1.02, "Si156–O238": 1.6, "O238–H239": 0.98}, "broken_bonds_angstrom": {"Si6–Si156": 3.17}, "largest_move_of_a_host_atom_angstrom": {"within 5 Å": 0.81, "beyond": 0.12}, "hirshfeld_spins": {"Si6": 0.47}, "hyperfine_couplings_MHz": [{"atom": "Si6", "isotope": "Si-29", "isotropic": -362.1, "principal_values": [-504.2, -293.6, -288.4]}, {"atom": "O193", "isotope": "O-17", "isotropic": -57.4, "principal_values": [-70.6, -51.0, -50.8]}, {"atom": "Si25", "isotope": "Si-29", "isotropic": -48.5, "principal_values": [-54.0, -46.8, -44.8]}, {"atom": "Si14", "isotope": "Si-29", "isotropic": 17.9, "principal_values": [11.1, 19.3, 23.3]}], "localised_orbitals": [{"eV": -0.3, "spin": "up", "filling": 1.0, "share_on_the_near_atoms": 0.63, "largest_shares": {"Si6": 0.35, "Si15": 0.05, "Si25": 0.05}}, {"eV": 1.15, "spin": "down", "filling": 0.0, "share_on_the_near_atoms": 0.42, "largest_shares": {"Si6": 0.2, "Si14": 0.06, "Si25": 0.04, "Si15": 0.03}}], "included_correction_for_periodic_images_eV": 0.1}, {"charge": "0", "net_spin_moment_mu_B": 0, "atoms": [{"atom": "H237", "bonds_angstrom": {"Si6": 1.449}, "iao_charge": -0.1}, {"atom": "O238", "bonds_angstrom": {"H239": 0.969, "Si156": 1.619}, "bond_angles_degrees": [116.7], "iao_charge": -0.85}, {"atom": "H239", "bonds_angstrom": {"O238": 0.969}, "iao_charge": 0.38}, {"atom": "Si6", "bonds_angstrom": {"H237": 1.449, "N142": 1.751, "Si15": 2.261, "Si14": 2.279}, "bond_angles_degrees": [93.6, 107.4, 109.0, 109.5, 115.4, 118.8], "iao_charge": 0.54, "iao_charge_in_the_clean_stack": 0.31}, {"atom": "Si156", "bonds_angstrom": {"O238": 1.619, "O220": 1.624, "O193": 1.633, "N130": 1.743}, "bond_angles_degrees": [103.6, 104.4, 105.8, 113.4, 113.7, 115.8], "iao_charge": 1.71, "iao_charge_in_the_clean_stack": 1.38}], "distances_across_the_defect_angstrom": {"Si6–Si156": 3.43}, "new_bonds_angstrom": {"Si6–H237": 1.45, "Si156–O238": 1.62, "O238–H239": 0.97}, "broken_bonds_angstrom": {"Si6–Si156": 3.43}, "largest_move_of_a_host_atom_angstrom": {"within 5 Å": 1.08, "beyond": 0.11}, "included_correction_for_periodic_images_eV": 0.0, "near_atoms_angstrom": {"Si156": [0.11, 0.08, -0.39], "O220": [-0.27, -1.4, 0.13], "O193": [1.18, 0.64, 0.71], "N130": [-1.28, 1.1, -0.68], "H237": [-0.55, 0.52, 1.74], "O238": [0.75, -0.12, -1.87], "H239": [1.47, -0.76, -1.94], "Si177": [-0.6, -2.77, -0.67], "Si153": [-0.73, 2.64, -1.23], "Si181": [-2.94, 0.68, -0.37], "Si6": [-1.78, 0.27, 2.46], "Si7": [2.27, 0.64, 1.93], "H146": [0.73, 1.66, -2.79], "N142": [-3.13, 0.4, 1.36], "N145": [0.6, 2.53, -2.29], "O236": [2.8, -1.75, -1.77], "N127": [0.81, -3.58, -1.31], "O121": [-1.86, 2.88, 2.19], "Si174": [2.45, -3.19, -1.09], "Si15": [-1.5, -1.66, 3.61], "Si14": [-1.61, 2.17, 3.7], "Si152": [4.07, -0.95, -2.42], "Si1": [-4.7, 0.44, 2.12], "O189": [1.56, -0.95, -4.93], "O192": [3.71, -0.17, -3.78]}}], "hydrogen's_vibrations_in_r²SCAN": {"charge": "0", "stretches_with_only_that_bond's_atoms_moving_per_cm": [{"bond": "Si6–H237", "length_angstrom": 1.452, "with_H": {"harmonic": 2445, "anharmonic_fundamental": 2395}, "with_D": {"harmonic": 1759, "anharmonic_fundamental": 1733}}, {"bond": "O238–H239", "length_angstrom": 0.97, "with_H": {"harmonic": 3560, "anharmonic_fundamental": 3303}, "with_D": {"harmonic": 2592, "anharmonic_fundamental": 2456}}]}, "higher_forms_with_the_passivant": {"charge +2": {"HSE06": [{"eV_higher": 0.08, "net_spin_moment_mu_B": 0, "new_bonds_angstrom": {"N142–H237": 1.05, "Si156–O238": 1.59, "O238–H239": 0.99}, "broken_bonds_angstrom": {"Si6–Si156": 3.48}}], "r²SCAN": [{"eV_higher": 0.05, "net_spin_moment_mu_B": 0, "new_bonds_angstrom": {"N142–H237": 1.05, "Si156–O238": 1.59, "O238–H239": 0.99}, "broken_bonds_angstrom": {"Si6–Si156": 3.46}}, {"eV_higher": 0.2, "net_spin_moment_mu_B": 0, "new_bonds_angstrom": {"N130–H237": 1.05, "Si156–O238": 1.58, "O238–H239": 0.99}, "broken_bonds_angstrom": {"Si6–Si156": 3.53}}, {"eV_higher": 0.55, "net_spin_moment_mu_B": 0, "new_bonds_angstrom": {"Si6–H237": 1.44, "Si14–O120": 1.83, "Si156–O238": 1.6, "O238–H239": 0.98}, "broken_bonds_angstrom": {"Si6–Si14": 3.34, "Si6–Si156": 3.25}}]}, "charge +1": {"r²SCAN": [{"eV_higher": 0.23, "net_spin_moment_mu_B": 1, "new_bonds_angstrom": {"N130–H237": 1.05, "Si156–O238": 1.59, "O238–H239": 0.99}, "broken_bonds_angstrom": {"Si6–Si156": 3.25}}]}, "charge 0": {"r²SCAN": [{"eV_higher": 0.12, "net_spin_moment_mu_B": 0, "new_bonds_angstrom": {"Si6–H237": 1.44, "Si156–O238": 1.61, "O238–H239": 0.98}, "broken_bonds_angstrom": {"Si6–Si156": 3.44}}, {"eV_higher": 0.35, "net_spin_moment_mu_B": 0, "new_bonds_angstrom": {"Si6–H237": 1.43, "Si156–O238": 1.62, "O238–H239": 0.96}, "broken_bonds_angstrom": {"Si6–Si156": 3.25}}, {"eV_higher": 1.07, "net_spin_moment_mu_B": 0, "new_bonds_angstrom": {"N130–H237": 1.03, "Si156–O238": 1.61, "O238–H239": 0.97}, "broken_bonds_angstrom": {"N130–Si156": 2.65}}, {"eV_higher": 1.36, "net_spin_moment_mu_B": 0, "new_bonds_angstrom": {"Si156–O238": 1.62, "O193–H237": 0.97, "O238–H239": 0.98}}, {"eV_higher": 1.47, "net_spin_moment_mu_B": 0, "new_bonds_angstrom": {"O121–H237": 1.05, "Si156–O238": 1.67, "O238–H239": 0.96}}]}}, "run_times": ["r²SCAN relaxation in our DFT code, 18 runs (236 atoms): 56 to 497 s each on 16 vCPUs (AMD EPYC, Intel Xeon).", "search of the defect's forms with the learned potential PET-MAD, 4 runs (236 to 239 atoms): 310 to 747 s each on 16 vCPUs (AMD EPYC, Intel Xeon).", "r²SCAN single point with a search for lower states in our DFT code, 4 runs (236 atoms): 93 to 449 s each on 16 vCPUs (AMD EPYC, Intel Xeon).", "r²SCAN rough single points on the proposed forms in our DFT code, 9 runs (236 to 239 atoms): 26 to 178 s each on 16 vCPUs (AMD EPYC, AMD EPYC 9755, Intel Xeon, Intel Xeon 6975P-C, Intel Xeon Platinum 8259CL).", "relaxations with a learned potential, and not DFT, 11 runs (236 to 239 atoms): 7 to 22 s each on one shared H100.", "HSE06 relaxation in our DFT code, 4 runs (236 atoms): 245 to 776 s each on 16 vCPUs (AMD EPYC, Intel Xeon).", "HSE06 single point with a search for lower states in our DFT code (236 atoms): 29 s on one H200.", "HSE06 single point with a search for lower states in our DFT code (236 atoms): 874 s on 32 vCPUs (Intel Xeon).", "HISS single point with a search for lower states in our DFT code, 2 runs (236 atoms): 44 to 48 s each on one H200.", "TASK single point with a search for lower states in our DFT code, 2 runs (236 atoms): 90 s each on 16 vCPUs (AMD EPYC).", "r²SCAN relaxation in our DFT code, 24 runs (239 atoms): 11 to 21 s each on one H100.", "r²SCAN single point with a search for lower states in our DFT code, 5 runs (239 atoms): 11 to 17 s each on one H100.", "HSE06 relaxation in our DFT code, 4 runs (239 atoms): 15 to 22 s each on one H100.", "HSE06 single point with a search for lower states in our DFT code, 3 runs (239 atoms): 30 to 34 s each on one H100.", "HISS single point with a search for lower states in our DFT code, 3 runs (239 atoms): 44 to 65 s each on one H100.", "TASK single point with a search for lower states in our DFT code, 3 runs (239 atoms): 11 to 13 s each on one H100.", "r²SCAN displacements of hydrogen in our DFT code (239 atoms): 680 s on 16 vCPUs (AMD EPYC 9755)."]}